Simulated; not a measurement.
{"formula": "Hf3Pt4Bi2Sb2", "space_group": "I-42m", "property": "Mössbauer parameters", "of": {"nucleus": "121Sb"}, "method": {"name": "r²SCAN", "program": "dft", "known_error": "In our tests its isomer shifts missed 16 measured ones by 0.5 mm/s on average, and its quadrupole couplings missed 83 measured ones of various elements, three of them Sb's, by 10% in the median."}, "notes": ["The parameters are for atoms at rest. Velocities are for the γ ray of 37.13 keV. The coupling is eQVzz, for the ground level's tabulated quadrupole moment Q of −543 mb (Stone, IAEA, INDC(NDS)-0833, 2021).", "The isomer shift is against InSb, from the density at the nucleus by a straight line that is fitted to the measured shifts of 16 sites. In our tests that line put InSb itself at +0.47 mm/s, and not at zero. How well it ranks similar crystals hasn't been tested.", "Spin–orbit coupling is left out, which can move the gradients at and beside Hf, Pt, Bi and Sb. In our tests it moved some heavy elements' by next to nothing, and Bi's in Bi₂Se₃ by over half.", "The remaining notes are on the crystal's structure and ground state.", "Without spin–orbit coupling, the gap in r²SCAN of a compound of Pb, Bi or Po can be far wider than the real one, as it is in PbTe and Bi₂Te₃."], "structure": {"cell": {"a": 6.406, "c": 12.699}, "sites": [["Hf", "2a", 0, 0, 0], ["Hf", "4d", 0, 0.5, 0.25], ["Pt", "8i", 0.2323, 0.2323, 0.1354], ["Bi", "4c", 0, 0.5, 0], ["Sb", "4e", 0, 0, 0.2668]], "relaxed_in": "r²SCAN", "starting_structure": "a calculated one from the Open Quantum Materials Database"}, "values": {"sites": {"Sb": {"isomer_shift_mm_per_s": 1.77, "quadrupole_coupling_mm_per_s": 4.23, "Vzz_1e21_V_per_m2": -9.66, "asymmetry": 0.09, "Vzz_axis": "at right angles to c"}}}, "ground_state": {"method": "r²SCAN", "program": "dft", "energy_above_hull_meV_per_atom": 21, "magnetic_order": "none"}, "notes_on_the_results": {"notes": ["By Löwdin's projections, Sb's valence shell holds 1.58 s and 3.58 p electrons, of which the p orbital along the axis of Vzz holds 1.26 electrons, and the two across it 1.16 each on average. These counts move charge from anions to cations, so they compare only between sites with like neighbours, and to about 0.03 electron. In our tests an imbalance of under 0.2 electron followed the gradient poorly. In a few test crystals an s electron was worth about −19 mm/s of shift, and a p electron +1."]}, "run_times": {"this_property": ["r²SCAN single point with electric field gradients (11 atoms, 147 k-points): 25 s on 4 vCPUs (AMD EPYC).", "r²SCAN single point (11 atoms, 147 k-points): 31 s on 4 vCPUs (AMD EPYC).", "Together these used 3.7 vCPU-minutes."]}}